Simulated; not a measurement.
{"formula": "CoNi4Pt3", "space_group": "C2/m", "property": "magnetocrystalline anisotropy and orbital moments", "method": {"name": "r²SCAN with spin–orbit coupling, in the projected form, by second variation, summed by tetrahedra, without the spins' canting", "program": "dft", "known_error": "On 20 ferromagnetic metals in our tests, given their measured structures and orders, it had the measured easy direction for 16 and the anisotropy constant within a factor of two for 10, but another order can reverse its sign. r²SCAN has no unique form for spins that can tilt. On 60 random magnets with small cells, in the DFT code but with smearing, older PAW data and coarser k-meshes, the spin–orbit part in its multicollinear form, which we trust less, differed from the projected form's by a median of 21%, and had the other sign for 6."}, "notes": ["The anisotropy field is 2K/M, the magnetic hardness is √(K/μ₀M²), and the bound on the energy product is for a coercivity as large as that field.", "With so heavy an element, second variation can be a third off a self-consistent result.", "The anisotropy is for 0 K, and includes the dipolar energy. We haven't tested the orbital moments against measurements.", "An element's sites are numbered as they come in the structure.", "The remaining notes are on the crystal's structure and ground state.", "r²SCAN puts the magnetic metals Cr, Fe and Co too low in energy beside many of their compounds, so one that has been made can seem unstable, most of all where that element is among its competing phases.", "r²SCAN can give a metal moments that are too large, or that the real one lacks, and can choose the wrong order."], "structure": {"cell": {"a": 16.758, "b": 2.663, "c": 4.59, "beta": 95.16}, "sites": [["Co", "2a", 0, 0, 0], ["Ni", "4i", 0.1219, 0, 0.3608], ["Ni", "4i", 0.3792, 0, 0.1147], ["Pt", "2d", 0, 0.5, 0.5], ["Pt", "4i", 0.2502, 0, 0.7496]], "relaxed_in": "r²SCAN", "starting_structure": "a calculated one from the Alexandria database"}, "values": {"anisotropy_constant_MJ_per_m3": 2.6, "anisotropy_energy_meV_per_magnetic_atom": 0.33, "easy_axis": "[−0.78 0 1]", "hard_axis": "b", "direction_is_clear_of_the_k_point_error": true, "anisotropy_field_T": 9.4, "magnetic_hardness_parameter": 2.6, "bound_on_the_energy_product_kJ_per_m3": 96, "spin_magnetisation_T": 0.7, "orbital_moments_μB": {"spins along [−0.78 0 1]": {"Co": 0.088, "Ni1": 0.054, "Ni2": 0.052, "Pt1": 0.074, "Pt2": 0.039}, "spins along [0.12 0 1]": {"Co": 0.083, "Ni1": 0.021, "Ni2": 0.051, "Pt1": 0.077, "Pt2": 0.058}}}, "ground_state": {"method": "r²SCAN", "program": "dft", "energy_above_hull_meV_per_atom": 55, "magnetic_order": "ferromagnetic"}, "notes_on_the_results": {"notes": ["Spin–orbit coupling is added to the collinear state by second variation. In r²SCAN the spin moments within atomic spheres are Co 2.07, Ni1 0.92, Ni2 0.96, Pt1 0.32, Pt2 0.22 μB. The magnetic atoms are taken to be those of Co, Ni1 and Ni2.", "The easiest direction is [−0.78 0 1]. Spins along [0.12 0 1] cost 0.330 meV per magnetic atom more, and along b, the hardest, 0.716. The barrier between the first two is K = 2.60 MJ/m³, to within about 0.24 from the k-points and how they are summed.", "In meV per magnetic atom, the energy along [0.12 0 1] less that along [−0.78 0 1] is made of +0.300 from spin–orbit coupling in second variation with smearing, +0.030 from removing the smearing and +0.000 from the dipolar fields between the atoms (without a sample's shape). Half the change in each element's spin–orbit energy is Co +0.051, Ni +0.132, Pt +0.044. That splits what two elements cause together equally between them, and would add up to the first part if second order were exact.", "Orbital moments are means over a site's atoms, projected on orthogonalised (Löwdin) atomic orbitals, in second variation, and positive where parallel to the atom's spin.", "The dipolar part is summed over the spin density of the run without spin–orbit coupling. It leaves out each atom's field on itself, taking an atom to be all the points that lie nearest to it.", "In its projected form, r²SCAN sees the spin density only along the direction that is being tested, so a tilt of the spins away from that direction has no exchange field. Symmetry lets the spins cant when they lie along some of these directions. The projected form leaves out the energy of that canting, which can exceed the whole anisotropy, and reverse its sign.", "The finest k-mesh has 16,200 points. The directions' energies are summed on it by tetrahedra, which have no smearing but converge more slowly with the k-mesh. The density, the spin and orbital moments and the elements' shares have a Gaussian smearing of 0.1 eV. The PAW data and the cutoff, of 627 eV, are the defaults of the DFT code."]}, "run_times": {"this_property": ["r²SCAN single point (8 atoms, 600 k-points, spin-polarised): 55 s on 8 vCPUs (Intel Xeon).", "NumPy and SciPy, dipolar sum over the spin density: 3 s on 8 vCPUs (Intel Xeon).", "r²SCAN single point with force-theorem magnetic anisotropy, continued from the converged state, 2 runs (8 atoms, 600 k-points, spin-polarised): 5.6 min (4,800-point k-mesh for the non-self-consistent bands) and 16 min (16,200-point k-mesh for the non-self-consistent bands) on 8 vCPUs (Intel Xeon).", "Together these used 3.1 vCPU-hours."]}}